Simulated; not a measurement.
{"formula": "Ag4MnCl6F", "space_group": "F-43m", "property": "relaxed structure and formation energy", "method": {"name": "r²SCAN+U+rVV10 (U = 1.7 eV on Mn)", "program": "dft", "known_error": "On oxides and halides with a U in our tests, it missed measured formation enthalpies by 0.03 eV per atom and volumes by 2% on average. Its competing phases and elements may have used any of our builds. Put on one zero, their energies agreed within 0.13 meV per atom in nine of ten, but about one magnetic run in fifty ended in another state."}, "notes": ["A learned potential took the relaxation's first steps, and DFT finished it. No distortion of lower symmetry was looked for, except any that an order of spins or orbitals brings, so the crystal may be unstable against one.", "The hull is built from a list of measured and predicted phases of these elements, in the same method. Most of those were relaxed by a learned potential and then loosely by DFT, which in a few left the potential's cell as it was.", "The energies of the metals with a U, and of O₂, F₂ and Cl₂, each have a shift that is fitted to measured formation enthalpies.", "In our tests on fluorides of Cr and Co, the method favoured the metal's higher valence by about 0.2 eV per metal atom, which bears on the energy above the hull.", "The states at the Fermi level are averaged over about 0.1 eV.", "The formation energy is relative to fcc Ag, Mn's fitted energy, Cl₂'s fitted energy and F₂'s fitted energy.", "Our list of phases has no other structure of this formula, so none was compared.", "r²SCAN+U+rVV10 can choose the wrong magnetic order, or give one to a crystal that really has none."], "caution": "Some of these results are doubtful; see the notes after them.", "structure": {"cell": {"a": 10.841}, "sites": [["Ag", "16e", 0.3725, 0.3725, 0.3725], ["Mn", "4a", 0, 0, 0], ["Cl", "24f", 0.2267, 0, 0], ["F", "4c", 0.25, 0.25, 0.25]], "relaxed_in": "r²SCAN+U+rVV10 (U = 1.7 eV on Mn)", "before_relaxation": {"source": "a calculated one, made by putting other elements into a structure from the Materials Project or the Crystallography Open Database and relaxing it with the learned potential PET-OMat", "space_group": "F-43m", "cell": {"a": 10.947}, "sites": [["Ag", "16e", 0.3747, 0.3747, 0.3747], ["Mn", "4a", 0, 0, 0], ["Cl", "24f", 0.2224, 0, 0], ["F", "4c", 0.25, 0.25, 0.25]]}}, "values": {"formation_energy_eV_per_atom": -0.831, "energy_above_hull_meV_per_atom": 193, "band_gap_eV": 0.0, "states_at_fermi_level_per_eV_per_atom": 0.38, "unenhanced_sommerfeld_coefficient_mJ_per_K2_per_mol_of_atoms": 0.89, "density_g_per_cm3": 3.74, "volume_Å3_per_atom": 26.55, "magnetic_order": "ferromagnetic", "kind_of_order_is_decided_in_this_method": true, "net_moment_μB_per_formula_unit": 4.0, "dimensions_of_bonding": 3, "is_polar": false, "nearest_neighbours_Å": {"Ag–F": 2.3, "Mn–Cl": 2.46}, "neighbours": {"Ag": "1 F at 2.30 Å and 3 Cl at 2.51 Å [AgFCl₃ tetrahedron, angles 106 to 113°]", "Mn": "6 Cl at 2.46 Å [MnCl₆ octahedron]", "Cl": "1 Mn at 2.46 Å and 2 Ag at 2.51 Å", "F": "4 Ag at 2.30 Å"}, "shortest_distances_of_other_pairs_Å": {"Ag–Ag": 3.76}, "lowest_mixture_of_other_formulas": [{"formula": "Ag5Cl6", "space_group": "C2/m", "share_of_atoms": 0.458, "formation_energy_eV_per_atom": -0.605, "structure_is_from": "Alexandria"}, {"formula": "Ag3Cl4", "space_group": "P-1", "share_of_atoms": 0.292, "formation_energy_eV_per_atom": -0.596, "structure_is_by_analogy": true}, {"formula": "MnCl2", "space_group": "R-3m", "share_of_atoms": 0.125, "formation_energy_eV_per_atom": -1.635, "structure_is_from": "the Materials Project"}, {"formula": "MnF2", "space_group": "Pbcn", "share_of_atoms": 0.125, "formation_energy_eV_per_atom": -2.944, "structure_is_from": "the Materials Project"}], "energy_above_that_mixture_meV_per_atom": 193}, "notes_on_the_results": {"notes": ["Through its 3 Cl and 1 F, Ag shares corners with 6 Ag (Ag–F/Cl–Ag 102 to 109°) and 3 Mn. Through its 6 Cl, Mn shares corners with 12 Ag.", "The MnF₂ in the mixture lies 3 meV per atom below its usual form, which is in space group P4_2/mnm (COD 9007535).", "The Mn ions lie on a symmetry axis and, by a rough count from the net moment, may have their d level partly filled. Uniform strains that split it led to no clearly lower state, but no run started from a Jahn–Teller distortion that alternates from ion to ion. So r²SCAN+U+rVV10 could have missed a gap that needs such a distortion, or an order of the orbitals or charges.", "Occupations of the d shells' natural orbitals, out of 1 for each spin, with U = 1.7 eV on Mn: Mn, majority 1.00 × 3, 0.91 × 2 and minority 0.13 × 2, 0.04 × 3.", "The electrons with a U may settle in several states, and this is the lowest that a search found in this cell.", "Its Fermi level lies about 0.2 eV below a gap of about 2.2 eV, with 1 hole between them for every 12 atoms.", "The crystal comes out as a metal with its U, which suits insulators: a U favours moments, and an order of charges or orbitals that would open a gap can be missed."]}, "run_times": {"relaxation_and_ground_state": ["r²SCAN+U+rVV10 single point, 16 runs (12 atoms, spin-polarised): from 6 s (16 k-points, light settings) to 48 s (4×4×4 k-mesh, light settings) on 4 vCPUs, summing to 5.9 min.", "r²SCAN+U+rVV10 single point, 13 runs (spin-polarised): from 7 s (12 atoms, 4×4×4 k-mesh, light settings) to 1.7 min (48 atoms, 128 k-points) on 16 vCPUs, summing to 4.7 min.", "r²SCAN+U+rVV10 search for the lowest filling of the orbitals, 2 runs (12 atoms, 2×2×2 k-mesh, spin-polarised, light settings): 16 to 19 s each on 4 vCPUs.", "r²SCAN+U+rVV10 relaxation, 2 runs (spin-polarised): 14 s (12 atoms, 5×5×5 k-mesh, 5 steps) and 2.7 min (24 atoms, 256 k-points, 11 steps) on 16 vCPUs (AMD EPYC).", "r²SCAN+U+rVV10 single point with band energies, 2 runs (12 atoms, 8×8×8 k-mesh, spin-polarised): 23 s (bands at 9 k-points) and 39 s (bands at 47 k-points) on 16 vCPUs (Intel Xeon).", "Together these used 2.7 vCPU-hours."]}}